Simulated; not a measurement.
{"formula": "CsPuSnI6", "space_group": "P312", "property": "relaxed structure and formation energy", "method": {"name": "r²SCAN+rVV10", "program": "dft", "known_error": "On compounds of Pa to Cm in our tests, with or without rVV10, it missed over 50 measured formation enthalpies by 0.07 to 0.08 eV per atom and 147 volumes by 2.2% on average."}, "notes": ["A learned potential took the relaxation's first steps, and DFT finished it. No distortion of lower symmetry was looked for, except any that an order of spins or orbitals brings, so the crystal may be unstable against one.", "The values with spin–orbit coupling rest on a further run, with no atom moved and the spins started along c. All the others leave it out. With Pa to Cm we haven't tested the coupling's effect on the formation energy against measurement, and it can differ much between functionals and between programs.", "The hull is built from a list of measured and predicted phases of these elements, in the same method. Most of those were relaxed by a learned potential and then loosely by DFT, which in a few left the potential's cell as it was.", "In our tests the cohesive energies of Th to Cm missed by up to 1 eV per atom.", "The density takes Pu's mass number as 244.", "Our list of phases has no other structure of this formula, so none was compared.", "A partly filled 5f shell has several states in r²SCAN, and a calculation can end in one that is up to 0.1 eV per atom above the lowest, with another gap and another ranking of the magnetic orders.", "The moments on plutonium are the spins alone, without the orbital moment, which opposes the spin and is usually as large or larger. The real moments on plutonium, and their order, may be quite different, or they may vanish. With five 5f electrons plutonium's real moment is about 1 μB at most, and with six it is zero, so a larger spin here doesn't mean a larger real moment.", "Plutonium has no stable isotope, so this crystal is radioactive.", "With spin–orbit coupling a gap in r²SCAN+rVV10 is usually too narrow, so it needn't be nearer the real one than the gap without.", "r²SCAN+rVV10 can choose the wrong magnetic order, or give one to a crystal that really has none."], "caution": "Some of these results are doubtful; see the notes after them.", "structure": {"cell": {"a": 8.149, "c": 7.819}, "sites": [["Cs", "1a", 0, 0, 0], ["Pu", "1d", "1/3", "2/3", 0.5], ["Sn", "1f", "2/3", "1/3", 0.5], ["I", "6l", 0.0058, 0.3881, 0.2636]], "relaxed_in": "r²SCAN+rVV10", "before_relaxation": {"source": "a calculated one from the Alexandria database", "space_group": "P312", "cell": {"a": 8.18, "c": 8.484}, "sites": [["Cs", "1a", 0, 0, 0], ["Pu", "1d", "1/3", "2/3", 0.5], ["Sn", "1f", "2/3", "1/3", 0.5], ["I", "6l", 0.008, 0.3819, 0.283]]}}, "values": {"formation_energy_eV_per_atom": -1.18, "energy_above_hull_meV_per_atom": 43, "cohesive_energy_eV_per_atom": 3.03, "band_gap_eV": 1.02, "gap_is_direct": true, "least_direct_gap_eV": 1.02, "density_g_per_cm3": 4.64, "volume_Å3_per_atom": 49.96, "magnetic_order": "ferromagnetic", "kind_of_order_is_decided_in_this_method": false, "net_moment_μB_per_formula_unit": 5.0, "formation_energy_with_spin_orbit_eV_per_atom": -1.151, "band_gap_with_spin_orbit_eV": 0.87, "dimensions_of_bonding": 3, "is_polar": false, "nearest_neighbours_Å": {"Pu–I": 3.1, "Sn–I": 3.17, "Cs–I": 3.76}, "neighbours": {"Cs": "6 I at 3.76 Å [CsI₆ octahedron, angles 86 to 93°]", "Pu": "6 I at 3.10 Å [PuI₆ octahedron, angles 84 to 101°]", "Sn": "6 I at 3.17 Å [SnI₆ octahedron, angles 82 to 101°]", "I": "1 Pu at 3.10 Å, 1 Sn at 3.17 Å and 1 Cs at 3.76 Å"}, "lowest_mixture_of_other_formulas": [{"formula": "CsSnI3", "space_group": "Pnma", "share_of_atoms": 0.556, "formation_energy_eV_per_atom": -1.071, "structure_is_from": "the Materials Project"}, {"formula": "PuI3", "space_group": "Cmcm", "share_of_atoms": 0.444, "formation_energy_eV_per_atom": -1.414, "structure_is_from": "the Materials Project"}], "energy_above_that_mixture_meV_per_atom": 43}, "notes_on_the_results": {"notes": ["Through its 6 I, Pu shares edges with 3 Sn. Through its 6 I, Sn shares edges with 3 Pu. That count leaves out Cs.", "The formation energy is relative to bcc Cs, distorted δ-Pu (not its usual form, antiferromagnetic in r²SCAN+rVV10, unlike the real metal), grey Sn and solid I₂.", "The magnetic order is undecided, since the lowest states are too close to rank with confidence. The spins lie 7.9 Å or more apart and hardly couple, so they would be paramagnetic at all but the lowest temperatures.", "A distortion to a lower symmetry strains the crystal by up to 1.3% and shifts atoms by up to 0.05 Å, which is averaged out in the structure that is given.", "The band gap is direct, at a point near k = (0.56, −0.28, 0.26). Both edges of the gap belong to the majority spin. The conduction bands are as low at A, to within 0.01 eV. r²SCAN puts the filled 5f levels of plutonium too high and the empty ones too low, so the real gap may be much wider than r²SCAN's, as it was by 1.5 to 2 eV in our tests of three dioxides. Here k is in the reciprocal axes of the conventional cell."]}, "run_times": {"relaxation_and_ground_state": ["The learned potential PET-OMat, first guess at the structure, which DFT may not use (9 atoms): 9 s on 4 vCPUs (AMD EPYC).", "r²SCAN+rVV10 single point, 4 runs (9 atoms, spin-polarised): from 1.7 min (4×4×4 k-mesh, light settings) to 4.1 min (96 k-points) on 4 vCPUs (Intel Xeon), summing to 9.8 min.", "r²SCAN+rVV10 single point, 8 runs (spin-polarised): from 42 s to 5.2 min (both of those: 18 atoms, 32 k-points, light settings) on 16 vCPUs (Intel Xeon), summing to 16 min.", "r²SCAN+rVV10 relaxation, 7 runs (spin-polarised): from 52 s (9 atoms, 96 k-points, 2 steps) to 48 min (18 atoms, 24 k-points, 23 steps) on 16 vCPUs, summing to 1.8 h.", "r²SCAN+rVV10 single point with band energies, 3 runs (9 atoms, spin-polarised): from 2.1 min (90 k-points, bands at 38 k-points) to 2.9 min (90 k-points, bands at 69 k-points) on 16 vCPUs, summing to 7.3 min.", "r²SCAN+rVV10+SOC single point with band energies, 2 runs (9 atoms, 16 k-points): 5.8 min (bands at 18 k-points) and 26 min (with a search for the band edges over many further k-points) on 16 vCPUs (Intel Xeon).", "Together these used 44 vCPU-hours."]}}